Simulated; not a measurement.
{"formula": "Ag5Se2F2", "space_group": "C2/m", "property": "Bader charges", "method": {"name": "r²SCAN, with Bader's analysis of the density", "program": "our DFT code", "known_error": "In our tests on over 100 crystals, our DFT code's and VASP's mean charges of an element differed by 0.01 e in the median, and by about 0.3 e at most, in perchlorates, where our DFT code's match a calculation with all the electrons."}, "notes": ["Sites are numbered by element in the order of the structure's list, and are given only where an element's atoms differ by 0.05 e or more.", "A Bader charge is not an oxidation state: in a salt it's usually smaller, and in an alloy it also counts how the atoms share the space.", "Our own script averages the atoms' charges, and gives any maximum of the density on a bond between two like atoms of a non-metal or metalloid to those atoms.", "Electrons between the atoms, as in an electride, count as an atom's unless the density has a maximum there."], "structure": {"cell": {"a": 13.261, "b": 4.121, "c": 7.469, "beta": 116.35}, "sites": [["Ag", "2a", 0, 0, 0], ["Ag", "4i", 0.1237, 0, 0.4315], ["Ag", "4i", 0.3311, 0, 0.9848], ["Se", "4i", 0.0964, 0, 0.7758], ["F", "4i", 0.3135, 0, 0.6586]], "relaxed_in": "r²SCAN", "starting_structure": "a calculated one from the Alexandria database"}, "values": {"mean_charges_e": {"Ag": 0.47, "Se": -0.42, "F": -0.76}, "charges_of_unlike_sites_e": {"Ag1": 0.27, "Ag2": 0.63, "Ag3": 0.41}, "mean_basin_volumes_Å3": {"Ag": 20.5, "Se": 26.1, "F": 14.1}}, "ground_state": {"method": "r²SCAN", "program": "our DFT code", "energy_above_hull_meV_per_atom": 58, "magnetic_order": "none"}, "notes_on_the_results": {"notes": ["The remaining notes are on the crystal's structure and ground state.", "Another structure of this formula, one from Alexandria in space group C2/m too but with its atoms arranged differently, lies 49 meV per atom below the crystal."]}, "run_times": {"this_property": ["Our DFT code, r²SCAN single point with Bader charges (9 atoms, 525 k-points): 17 s on 16 vCPUs (Intel Xeon)."]}}